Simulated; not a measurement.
{"formula": "SrSnSi3O9", "space_group": "P-6c2", "property": "point defect", "of": {"defect": "Gd on Sr's site"}, "method": {"name": "HSE06 supercell at one k-point, with the atoms held where r²SCAN left them after a search in PBEsol, and corrected for its size, with the 4f electrons of Gd held in the core, as many as Gd³⁺ has", "program": "VASP 6.6.1, with our DFT code for the band gap and the permittivities, and pydefect 0.10.1 for the correction", "known_error": "This sort of defect wasn't checked systematically, but donors' levels deeper than 0.1 eV were 0.3 eV from measured ones on average, and anion vacancies' 0.5 eV; any level at which the 4f shell of Gd gains or loses an electron is missing, and so is any charge that needs one."}, "notes": ["Charges from +1 to −1 were calculated, in a supercell of 84 atoms whose images lie 9.9 Å apart. There, at one mean-value k-point, away from Γ, VASP relaxed twelve defect structures with PBEsol, and then, with r²SCAN, the best at each charge that the defect held. A relaxation stops, often at its first step in the second functional, once it is predicted to gain under 4 meV more in the first or 8 meV in the second, and that gain is counted. One that runs out of steps may have up to 50 meV left. The size correction (after Kumagai and Oba) uses a static permittivity of 7.2 to 7.6 by axis.", "VASP then ran HSE06 on three of the defect's structures and on the perfect cell, with the atoms held. Those are the states that were stable in r²SCAN or might become so, and the hybrid hasn't tested any other charge. The valence-band top is the perfect cell's highest level, moved by r²SCAN's step from its k-point to the true top, and the gap of 5.7 eV is HSE06's by our DFT code. These values leave out spin–orbit coupling, which hardly changes the ground state's gap.", "The 4f electrons of Gd are held in the core, so any band edge, level or trapping that they would bring is left out.", "This Gd has its usual valence at a charge of +1, so at −1 the last electrons may be trapped on the host's atoms beside it. Only the nearest neighbours are listed, so longer bonds may be left out.", "The remaining notes are on the crystal's structure and ground state.", "The gap in r²SCAN is typically 20 to 30% too narrow, by our tests."], "caution": "Some of these results are doubtful; see the notes after them.", "values": {"host_band_gap_eV": 5.73, "stable_charges": [1, -1], "transition_levels": [{"charges": "+1/-1", "above_valence_band_eV": 4.52, "below_conduction_band_eV": 1.21}]}, "structure": {"cell": {"a": 6.614, "c": 9.902}, "sites": [["Sr", "2a", 0, 0, 0], ["Sn", "2c", "1/3", "2/3", 0], ["Si", "6k", 0.4379, 0.0497, 0.25], ["O", "6k", 0.4157, 0.2852, 0.25], ["O", "12l", 0.0873, 0.3969, 0.1135]], "relaxed_in": "r²SCAN", "starting_structure": "a guess, made by putting other elements into another crystal's structure, and relaxing or resizing it with learned potentials"}, "ground_state": {"method": "r²SCAN", "program": "our DFT code", "energy_above_hull_meV_per_atom": 0, "magnetic_order": "none"}, "notes_on_the_results": {"notes": ["As the Fermi level rises through the gap, the defect's charge goes from +1 to −1. (+1/−1) lies 4.52 eV above the valence-band top and 1.21 eV below the conduction-band bottom. It takes more than one electron at once (negative U), and there the charge 0 lies 0.42 eV higher.", "Counting from the valence-band top, the study from r²SCAN's energies, in the same gap, has (+1/0) at 4.19 eV; (0/−1) unsettled at 4.96 eV. That study's energy at a charge of 0 isn't plain r²SCAN's, whose self-interaction tends to spread a carrier. The trapped electron's energy is taken from its orbital, as calculated in the same structure without that carrier. Not all of that study's levels are settled.", "At a charge of +1, it has 6 O at 2.44 Å, where Sr had 6 O at 2.64 Å. At a charge of −1, it has 6 O at 2.11 to 2.52 Å, where Sr had 6 O at 2.64 Å, and 2 O atoms have moved 1.0 Å towards the defect's site.", "With self-interaction taken out, the study in r²SCAN traps an electron 1.54 eV from the conduction-band bottom, at a charge of 0. Methods can differ by half an eV or more on such a carrier, even on one structure.", "HSE06 often makes so wide a gap too narrow, by a few tenths of an eV or, in the widest, by over 2 eV, so levels may lie further from one edge or both than is given, and one just inside the true gap may be missed."]}, "run_times": {"this_property": ["Our DFT code, r²SCAN single point (28 atoms, 48 k-points): 28 s on 4 vCPUs (Intel Xeon).", "Our DFT code, HSE06 single point with band energies (28 atoms, 18 k-points, bands at 1 k-point): 35 s on 16 vCPUs (AMD EPYC).", "Our DFT code, r²SCAN single point with band energies (28 atoms, 75 k-points, bands at 4 k-points): 21 s on 4 vCPUs (Intel Xeon).", "Our DFT code, r²SCAN DFPT Γ-point phonons, permittivity and Born charges with their ground state (28 atoms, 48 k-points, further k-points of its own for the field's response): 81 s on 16 vCPUs (AMD EPYC).", "pydefect, finite-size charge corrections, 17 runs: 2 to 4 s each on 4 vCPUs (AMD EPYC), summing to 47 s.", "Its runs, timed or not, include those on the perfect crystal, and the semilocal search for the defect's structures."]}}